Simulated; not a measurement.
{"formula": "YbCdSn", "space_group": "P-62m", "property": "Mössbauer parameters", "of": {"nucleus": "119Sn"}, "method": {"name": "r²SCAN", "program": "dft", "known_error": "In our tests its isomer shifts missed 27 measured ones by 0.12 mm/s on average, and its splittings were typically a quarter off, and too large for tin(II)."}, "notes": ["The parameters are for atoms at rest. Velocities are for the γ ray of 23.87 keV. The splitting has the sign of eQVzz, for the excited level's tabulated quadrupole moment Q of −132 mb (Stone, IAEA, INDC(NDS)-0833, 2021). A site's number counts its element's sites in the structure's order.", "The isomer shift is against CaSnO₃ or SnO₂, from the density at the nucleus by a straight line that is fitted to the measured shifts of 27 sites. How well it ranks similar crystals hasn't been tested.", "Spin–orbit coupling is left out, which can move the gradients at and beside Yb and Sn. In our tests it moved some heavy elements' by next to nothing, and Bi's in Bi₂Se₃ by over half.", "The remaining notes are on the crystal's structure and ground state.", "r²SCAN binds trivalent Yb too weakly, by about 0.6 eV for each Yb atom beyond its usual error, and divalent YbCl₂ by 0.4, in our tests against measurement. It also puts Yb's filled 4f levels too high, which narrows the gap of a compound of divalent Yb or closes it."], "caution": "The crystal's structure or ground state is in some doubt; see the notes after the results.", "structure": {"cell": {"a": 7.598, "c": 4.629}, "sites": [["Yb", "3f", 0.4238, 0, 0], ["Cd", "3g", 0.7497, 0, 0.5], ["Sn", "1a", 0, 0, 0], ["Sn", "2d", "1/3", "2/3", 0.5]], "relaxed_in": "r²SCAN", "starting_structure": "a calculated one from the Materials Project"}, "values": {"sites": {"Sn1": {"isomer_shift_mm_per_s": 1.9, "quadrupole_splitting_mm_per_s": -0.78, "Vzz_1e21_V_per_m2": 9.46, "asymmetry": 0, "Vzz_axis": "along c"}, "Sn2": {"isomer_shift_mm_per_s": 1.82, "quadrupole_splitting_mm_per_s": 1.42, "Vzz_1e21_V_per_m2": -17.1, "asymmetry": 0, "Vzz_axis": "along c"}}, "mean_isomer_shift_mm_per_s": 1.85}, "ground_state": {"method": "r²SCAN", "program": "dft", "energy_above_hull_meV_per_atom": 0, "magnetic_order": "none"}, "notes_on_the_results": {"notes": ["By Löwdin's projections, Sn1's valence shell holds 1.46 s and 3.64 p electrons, of which the p orbital along the axis of Vzz holds 1.21 electrons, and the two across it 1.22 each on average; Sn2's valence shell holds 1.30 s and 3.44 p electrons, of which the p orbital along the axis of Vzz holds 1.23 electrons, and the two across it 1.11 each on average. These counts move charge from anions to cations, so they compare only between sites with like neighbours, and to about 0.03 electron. In our tests an imbalance of under 0.2 electron followed the gradient poorly. In a few test crystals an s electron was worth about +3.6 mm/s of shift, and a p electron −0.4.", "The remaining notes are on the crystal's structure and ground state.", "The ground state's bands, in r²SCAN, touch or overlap only slightly, and that functional can close a real gap.", "Spin–orbit coupling takes the ground state's density of states at the Fermi level from 0.17 to 0.51 per eV per atom. So large a change may come from a sharp peak, and is then unreliable."]}, "run_times": {"this_property": ["r²SCAN single point with electric field gradients (9 atoms, 2,178 k-points): 47 s on 16 vCPUs (AMD EPYC).", "r²SCAN single point with electric field gradients (9 atoms, 1,134 k-points): 97 s on 4 vCPUs (AMD EPYC).", "r²SCAN single point (9 atoms, 539 k-points): 71 s on 4 vCPUs (AMD EPYC).", "Together these used 24 vCPU-minutes."]}}